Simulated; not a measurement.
{"formula": "Sr2PtIrO6", "space_group": "C2/m", "property": "surface energy and band edges", "of": {"face": "(1 0 0)", "termination": "Sr, with O at 1.04 Å beneath it as cut"}, "method": {"name": "r²SCAN on a slab, with HSE06 for the band edges that are marked so", "program": "dft", "known_error": "Magnets with a gap are untested, and on ten faces of other crystals ionisation energies were on average 0.8 eV too low in r²SCAN and 0.4 eV off in HSE06, and up to 1.7 and 1.1 too low."}, "notes": ["The slab was started in the crystal's magnetic order, and no other was tried at the face.", "The moments are sizes, for each element's outermost atoms, however deep those lie. Each is within a sphere whose radius is about 0.4 of its atom's shortest bond, so a change in that bond at the face changes the value by that alone.", "The cut isn't flat, but goes round some atoms.", "The cut breaks 30.0 Sr–O (2.55 to 2.80 Å) bonds per nm², for the two new faces together.", "The slab's atoms weren't shaken in DFT, so any distortion that orders the orbitals at the face may have been missed. In our tests with a U on six faces whose ions have a choice of orbitals, shaking lowered two surface energies, by 12 and 23%.", "The slab is bare and stoichiometric. A learned potential (PET-OMat) chose its cut and starting positions, from which r²SCAN relaxed it, with its middle held. A reconstruction may have been missed.", "The remaining notes are on the crystal's structure and ground state.", "The ground state's two gaps alone don't show whether spin–orbit coupling has inverted the bands.", "With spin–orbit coupling a gap in r²SCAN is usually too narrow, unless the bands are inverted, so it needn't be nearer the real one than the gap without.", "The magnetic orders were compared without spin–orbit coupling, which is strong on Ir, and can change which is lowest.", "r²SCAN can choose the wrong magnetic order, or give one to a crystal that really has none."], "caution": "Some of these results are doubtful; see the notes after them.", "values": {"surface_energy_J_per_m2": 1.41, "ionisation_energy_eV": 1.09, "electron_affinity_eV": 0.77, "ionisation_energy_hse06_eV": 1.62, "electron_affinity_hse06_eV": 0.46, "gap_at_face_eV": 0.31, "tensile_surface_stress_averaged_over_directions_N_per_m": -1.0, "outer_atoms_move_out_from_slab_middle_A": {"Sr": -0.49}, "moment_within_spheres_of_topmost_atoms_μB": {"O": 0.28, "Ir": 0.92}, "their_moment_within_spheres_in_the_crystal_μB": {"O": 0.31, "Ir": 0.97}}, "structure": {"cell": {"a": 10.709, "b": 5.384, "c": 4.956, "beta": 108.01}, "sites": [["Sr", "4i", 0.2282, 0, 0.713], ["Pt", "2a", 0, 0, 0], ["Ir", "2d", 0, 0.5, 0.5], ["O", "4i", 0.3302, 0, 0.2305], ["O", "8j", 0.0747, 0.2473, 0.3046]], "relaxed_in": "r²SCAN", "starting_structure": "a calculated one from the Alexandria database", "slab": {"atoms": 60, "thickness_A": 15.3, "surface_cell": {"a": 5.38, "b": 9.91, "gamma": 90.0}}}, "ground_state": {"method": "r²SCAN", "program": "dft", "energy_above_hull_meV_per_atom": 35, "magnetic_order": "antiferromagnetic"}, "notes_on_the_results": {"notes": ["The ionisation energy lies outside the usual range, so it may be wrong.", "The values leave out spin–orbit coupling, which takes the crystal's gap from 0.31 to 0.16 eV, and can move both band edges. If it inverts the bands, the real face may have states that cross the gap.", "Another cut of this face gives 1.3 J/m².", "The remaining notes are on the crystal's structure and ground state.", "Without a U, the gap in r²SCAN of a compound with moments on an open d shell can be several times too narrow."]}, "run_times": {"this_property": ["The learned potential PET-OMat, first guess at the structure, which DFT may not use (20 atoms): 12 s on 4 vCPUs (AMD EPYC).", "The learned potential PET-OMat, screening and relaxations of candidate slabs, 4 runs: from 99 s (at most 96 atoms, 1 face) to 11 min (at most 200 atoms, 2 faces) on 16 vCPUs, summing to 22 min.", "r²SCAN relaxation in a fixed cell, 10 runs (spin-polarised, cell with vacuum): from 42 s (40 atoms, 15 k-points, 5 steps) to 13 min (100 atoms, 12 k-points, 10 steps) on 16 vCPUs, summing to 41 min.", "r²SCAN single point, 19 runs (spin-polarised): from 19 s (20 atoms, 126 k-points) to 6.4 min (100 atoms, 20 k-points, cell with vacuum) on 16 vCPUs, summing to 37 min.", "r²SCAN single point with band energies, 6 runs (spin-polarised): from 10 s (20 atoms, 81 k-points, bands at 1 k-point) to 19 min (100 atoms, 20 k-points, bands at 20 k-points, cell with vacuum) on 16 vCPUs, summing to 49 min.", "r²SCAN single point with band energies (20 atoms, 30 k-points, bands at 1 k-point, spin-polarised): 31 s on 4 vCPUs (Intel Xeon).", "HSE06 single point with band energies (20 atoms, 30 k-points, bands at 5 k-points, spin-polarised): 39 s on 16 vCPUs (AMD EPYC).", "HSE06 single point, 5 runs (6 k-points, spin-polarised, cell with vacuum): from 5.2 min (40 atoms) to 13 min (60 atoms) on 16 vCPUs, summing to 46 min.", "Together these used 52 vCPU-hours.", "These runs were for 5 cuts of its faces together."]}}